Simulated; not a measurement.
{"formula": "BaMgInGa2", "space_group": "I-4m2", "property": "optical response and colour of a metal", "method": {"name": "r²SCAN", "program": "dft", "known_error": "In our tests on 21 metals, its reflectance near 633 nm missed the measured one by 4 percentage points in the median, but by 19 to 28 in copper, TiN and AuAl₂, and in an earlier test by 38 in VN."}, "notes": ["The spectrum is that of independent particles, without local fields or spin–orbit coupling. The free electrons' damping isn't calculated, but taken as 0.1 eV. The transitions between bands are smeared by 0.1 eV, and their lifetimes, which would smooth peaks and dips, are left out.", "A reflectance is a flat surface's at normal incidence, and the colour is that of its mirror reflection in daylight. They and ε are means over polarisations. The film is free-standing and has that mean ε, and the sunlight is AM1.5G. The sphere is far smaller than the wavelength, and a value for a range is a mean over photon energy.", "The lowest plasmon is taken as the first energy at which ε₁ rises through zero with an ε₂ under 2, or under 5 if that zero is sharp. The strongest peak of energy loss can lie far higher. Over 8 eV ε₁ often grazes zero, so the plasmon can be many eV wide, and another zero could have counted. Its energy hasn't been tested against measurement."], "structure": {"cell": {"a": 4.647, "c": 11.758}, "sites": [["Ba", "2a", 0, 0, 0], ["Mg", "2c", 0, 0.5, 0.25], ["In", "2d", 0, 0.5, 0.75], ["Ga", "4e", 0, 0, 0.3897]], "relaxed_in": "r²SCAN", "starting_structure": "a calculated one from the Alexandria database"}, "values": {"unscreened_plasma_energy_of_free_electrons_eV": 4.08, "least_unscreened_plasma_energy_over_polarisations_eV": 3.43, "polarisation_of_plasmon_and_onset": "across c", "lowest_plasmon_eV": 11.35, "interband_onset_eV": null, "reflectance_percent": {"450 nm": 58, "550 nm": 53, "633 nm": 53, "650 nm": 54}, "permittivity_at_633_nm": {"ε1": 2.3, "ε2": 21}, "interband_ε2": {"0.5 eV": 24, "0.75 eV": 27, "1 eV": 27, "1.25 eV": 23, "1.5 eV": 22, "2 eV": 20, "3 eV": 16, "5 eV": 5.0}, "colour_CIELAB": {"L*": 78, "a*": 1, "b*": -4, "C*": 4}, "sunlight_absorbed_by_an_opaque_piece_percent": 44, "daylight_through_a_10_nm_film_percent": 21, "width_of_hyperbolic_range_eV": 0.0, "absorption_of_a_small_sphere_in_water_um2_per_um3": {"400 to 700 nm": 13, "700 to 1350 nm": 5.6}, "mean_interband_ε2_from_800_to_2500_nm": 25}, "ground_state": {"method": "r²SCAN", "program": "dft", "energy_above_hull_meV_per_atom": 0, "magnetic_order": "none"}, "notes_on_the_results": {"notes": ["The free electrons' plasma energy is 4.08 eV (4.4 across c and 3.4 along c). The plasmon is given for light polarised across c, where the crystal conducts best. That polarisation's ε₁ first rises through zero at 1.07 eV, but with an ε₂ of 16 that is too damped to count as a plasmon. The lowest zero that is sharp, or has little loss, is the plasmon at 11.35 eV.", "Up to 8 eV, the mean ε₂ of the transitions between bands has a local peak of 30 at 0.9 eV. For light polarised across c, the ε₂ of the transitions between bands is already over 1 at 0.3 eV, the lowest energy that is looked at, so no onset is given. A clear window, in which it stays under 1 just above the plasmon, is looked for only where the plasmon lies under 5 eV.", "At 633 nm, by axis, ε is 5.6 + 21i across c and −4.3 + 22i along c. Depending on the polarisation, it reflects 51% across c and 59% along c, a contrast of 8 points.", "The absorption of a small sphere of it in water has no strong, clear peak between 0.5 and 5 eV, but rises to 96 μm² per μm³ by 5 eV. The sphere's plasmon needs ε₁ near −3.5 and a small ε₂.", "From 1.12 eV to 2.58 eV, ε₁ is negative for one polarisation and positive for another, and that is the widest of several such stretches. But to count as hyperbolic it has to be larger in size than ε₂ in both, and no such range is 0.05 eV wide. Within that stretch it comes nearest at 2.08 eV, where ε is 5.3 + 20i across c and −4.2 + 20i along c."]}, "run_times": {"this_property": ["r²SCAN single point with independent-particle optics (5 atoms, 512 k-points, 41 empty bands): 4.0 min on 4 vCPUs (AMD EPYC)."]}}